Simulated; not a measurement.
{"formula": "BaPdF4", "space_group": "I4/mcm", "property": "Seebeck coefficient against doping and temperature", "of": {"carriers": "holes"}, "method": {"name": "Boltzmann equation at a constant relaxation time, on r²SCAN's bands with spin–orbit coupling", "program": "The DFT code and BoltzTraP2 26.3.1", "known_error": "In our only tests with gaps over 1 eV in r²SCAN, on three oxides and TiCoSb, whose gaps reach 2.2 eV, it fell short of all 14 measured coefficients, typically by a third."}, "notes": ["BoltzTraP2 interpolated the bands from 75 k-points that symmetry leaves distinct, and misses further points near the edges by about 1 meV.", "Each mass is that of one parabolic band with as many holes and the same conductivity or Seebeck coefficient.", "The values without an axis are for grains of all orientations side by side.", "While one sign of carrier conducts, the coefficient depends on how the relaxation time changes with energy, and not on its length. The second set of values has scattering in proportion to the density of states, which in doped crystals missed measurements by more, nearly always falling short, and sometimes had the wrong sign.", "Doping only moves the Fermi level in the static crystal's bands, which is crude at 10²¹ per cm³. Phonon drag and polarons are left out, and whether the crystal can be so doped or so heated isn't calculated.", "The remaining notes are on the crystal's structure and ground state.", "In our tests on compounds of Rh, Ir, Pd, Pt or Au with oxygen or a halogen, the gap in r²SCAN was typically 30 to 50% narrower than HSE06's, which may itself be too wide."], "caution": "Some of these results are doubtful; see the notes after them.", "structure": {"cell": {"a": 6.181, "c": 10.881}, "sites": [["Ba", "4a", 0, 0, 0.25], ["Pd", "4d", 0, 0.5, 0], ["F", "16l", 0.1611, 0.6611, 0.128]], "relaxed_in": "r²SCAN", "starting_structure": "a calculated one from the Materials Project"}, "values": {"net_doping_per_cm3": [1e+18, 1e+19, 1e+20, 1e+21], "seebeck_coefficient_microvolt_per_K": {"300 K": [819, 620, 422, 223], "600 K": [842, 643, 445, 243], "900 K": [838, 653, 454, 253]}, "seebeck_coefficient_with_scattering_by_density_of_states_microvolt_per_K": {"300 K": [768, 569, 371, 178], "600 K": [822, 623, 425, 225], "900 K": [742, 642, 444, 243]}, "seebeck_coefficient_by_axis_microvolt_per_K": {"a": {"300 K": [824, 626, 427, 228], "600 K": [844, 645, 447, 245], "900 K": [845, 654, 455, 254]}, "c": {"300 K": [790, 591, 393, 194], "600 K": [828, 630, 431, 230], "900 K": [793, 647, 448, 248]}}, "conductivity_over_relaxation_time_1e18_per_ohm_m_s": {"300 K": [0.0016, 0.016, 0.16, 1.5], "600 K": [0.00084, 0.0084, 0.084, 0.79], "900 K": [0.00055, 0.0055, 0.055, 0.52]}, "conductivity_over_relaxation_time_by_axis_1e18_per_ohm_m_s": {"a": {"300 K": [0.002, 0.02, 0.2, 1.9], "600 K": [0.0011, 0.011, 0.11, 1.0], "900 K": [0.00072, 0.0072, 0.071, 0.68]}, "c": {"300 K": [0.00076, 0.0076, 0.075, 0.66], "600 K": [0.00034, 0.0034, 0.034, 0.31], "900 K": [0.00022, 0.0021, 0.021, 0.2]}}, "undoped_seebeck_coefficient_microvolt_per_K": {"900 K": -927}, "undoped_seebeck_coefficient_with_scattering_by_density_of_states_microvolt_per_K": {"900 K": -1027}, "undoped_seebeck_coefficient_by_axis_microvolt_per_K": {"a": {"900 K": -786}, "c": {"900 K": -1065}}, "undoped_conductivity_over_relaxation_time_1e18_per_ohm_m_s": {"900 K": 0.00016}, "undoped_conductivity_over_relaxation_time_by_axis_1e18_per_ohm_m_s": {"a": {"900 K": 0.00012}, "c": {"900 K": 0.00024}}, "undoped_carriers_of_each_sign_per_cm3": {"900 K": 2.2e+16}, "fermi_level_below_the_valence_band_top_eV": {"300 K": [-0.2, -0.14, -0.08, -0.02], "600 K": [-0.45, -0.33, -0.21, -0.09], "900 K": [-0.7, -0.52, -0.34, -0.16]}, "conductivity_mass_in_electron_masses": {"300 K": [18, 18, 18, 19], "600 K": [34, 34, 34, 36], "900 K": [51, 51, 52, 54]}, "seebeck_mass_in_electron_masses": {"300 K": [12, 12, 12, 12], "600 K": [7.4, 7.4, 7.4, 6.9], "900 K": [5.3, 5.3, 5.3, 5.0]}, "highest_power_factor_over_relaxation_time_1e10_W_per_m_K2_s": {"300 K": 7.3, "600 K": 4.7, "900 K": 3.3}, "doping_at_that_power_factor_per_cm3": {"300 K": 1e+21, "600 K": 1e+21, "900 K": 1e+21}, "seebeck_coefficient_at_that_power_factor_microvolt_per_K": {"300 K": 223, "600 K": 243, "900 K": 253}, "gap_of_these_bands_eV": 1.84}, "ground_state": {"method": "r²SCAN", "program": "dft", "energy_above_hull_meV_per_atom": 0, "magnetic_order": "none"}, "notes_on_the_results": {"notes": ["The undoped crystal's own electrons and holes change the coefficient by 10 μV/K or more up to 10¹⁸ per cm³ at 900 K, and the second set's often at heavier doping and lower temperature too. Those values hang on the gap, and on giving electrons and holes the same relaxation time. r²SCAN usually makes a gap too narrow. HSE06 gives these bands a gap of 3.75 eV.", "The holes are so heavy that they may hop rather than move in bands, which the calculation assumes.", "The bands have a gap of 1.84 eV, against a gap of 1.89 eV without spin–orbit coupling.", "Within 0.3 eV of their top, the valence bands have maxima at the zone-boundary point k = (0.5, 0.5, 0) (2 valleys), at the zone-boundary point k = (0, 0, 1) (one valley), at the zone-boundary point k = (0.5, 0.5, 0.5) (2 valleys, 0.03 eV lower), at the zone-boundary point k = (0, 0, 1) (one valley, 0.05 eV lower) and further off at other points. Here k is in the reciprocal axes of the conventional cell. Valleys with a barrier of under 15 meV between them count as one.", "The undoped values hang on the gap, and the coefficient above all on the assumption that electrons and holes have the same relaxation time. At 900 K they hold only for a perfect crystal, since a real one's defects can outnumber so few carriers. At 900 K the coefficient can be tens of μV/K off, since the sums count no state over 18 kT from the Fermi level. At 300 and 600 K the gap is too wide for the sums to give them.", "The highest power factor is sought among the dopings of 10¹⁷ to 10²¹ per cm³ that give the coefficient the carriers' own sign, and leave the Fermi level within 0.5 eV of the gap. At 300, 600 and 900 K it is still rising at one of those limits."]}, "run_times": {"this_property": ["r²SCAN+SOC single point with band energies, 2 runs (12 atoms, 75 k-points): 11 s (bands at 27 k-points) and 22 s (bands at 76 k-points) on 16 vCPUs (AMD EPYC).", "BoltzTraP2, band interpolation and Boltzmann transport (12 atoms, 10 bands, 75 irreducible k-points): 5 s on 4 vCPUs (Intel Xeon).", "BoltzTraP2, band interpolation and search for valleys (12 atoms, 10 bands, 75 irreducible k-points): 2 s on 4 vCPUs (Intel Xeon).", "Together these used 9.3 vCPU-minutes."]}}